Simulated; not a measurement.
{"formula": "KFeHfS3", "space_group": "P2_1/m", "property": "effective masses", "method": {"name": "r²SCAN without spin–orbit coupling or phonons, as the bare bands' conductivity masses, averaged over each edge's carriers at 300 K", "program": "The DFT code and BoltzTraP2 26.3.1", "known_error": "We have no test on magnets or on bands as narrow as its holes', whose masses depend strongly on the functional, and whose real carriers often hop as small polarons."}, "notes": ["A carrier's mass is the harmonic mean over directions.", "The distance to the next band is the least at one k-point, among the states within 0.1 eV of the edge.", "The moments are held in their order, which a real crystal may have lost at 300 K. Another order, even of nearly the same energy, can halve or double a heavy mass.", "Values are capped at 50 mₑ. A heavier mass is only rough, and the interpolation's noise can make it far too light.", "Coordinates of k are in the reciprocal axes of the conventional cell.", "The remaining notes are on the crystal's structure and ground state.", "r²SCAN's large moments can open a gap in a chalcogenide or pnictide of Fe, Co or Ni that is really a metal, as FeSe is, though a real gap may also be over twice as wide.", "r²SCAN can choose the wrong magnetic order, or give one to a crystal that really has none.", "r²SCAN puts the magnetic metals Cr, Fe and Co too low in energy beside many of their compounds, so this crystal's energy above the hull may be too high."], "caution": "Some of these results are doubtful; see the notes after them.", "values": {"electron_mass_mₑ": 0.77, "electron_masses_by_direction_mₑ": {"along b": 0.36, "at 17° from the normal to the bc plane": 1.4, "at 17° from c": 2.6}, "electron_density_of_states_mass_mₑ": 0.98, "effective_density_of_conduction_states_at_300_K_per_cm3": 2.4e+19, "conduction_bottom_at": "Γ", "distance_to_the_next_conduction_band_of_its_spin_eV": 0.37, "hole_mass_mₑ": 10, "hole_masses_by_direction_mₑ": {"along b": 4.8, "at 5° from a": 14, "at 5° from the normal to the ab plane": "over 50"}, "hole_density_of_states_mass_mₑ": 11, "effective_density_of_valence_states_at_300_K_per_cm3": 8.6e+20, "valence_top_at": "near k = (0.5, 0.09, 0)", "distance_to_the_next_valence_band_of_its_spin_eV": 0.06}, "structure": {"cell": {"a": 8.456, "b": 3.714, "c": 9.185, "beta": 112.38}, "sites": [["K", "2e", 0.2238, 0.25, 0.246], ["Fe", "2e", 0.0928, 0.25, 0.6089], ["Hf", "2e", 0.6899, 0.25, 0.1596], ["S", "2e", 0.1176, 0.25, 0.8678], ["S", "2e", 0.5299, 0.25, 0.8522], ["S", "2e", 0.792, 0.25, 0.4653]], "relaxed_in": "r²SCAN", "starting_structure": "a calculated one from the Alexandria database"}, "ground_state": {"method": "r²SCAN", "program": "dft", "energy_above_hull_meV_per_atom": 23, "magnetic_order": "antiferromagnetic"}, "notes_on_the_results": {"notes": ["Holes, whose edge lies at a point near k = (0.5, 0.09, 0): 4.85 mₑ along b, 13.7 at 5° from a and 130 at 5° from the normal to the ab plane, with a harmonic mean of 10.4. Their density-of-states mass, with all bands and valleys, is 10.5 mₑ. At the edge's own wavevector, the next band of its spin lies 0.27 eV lower. Among the states within 0.1 eV of the edge, that vertical distance falls to about 0.06 eV.", "HSE06 puts the valence top near k = (0.5, 0.17, −0.5), so the holes' masses may differ from these.", "The gap of these bands, 0.39 eV, is well under HSE06's, 1.08, but HSE06 can overstate the gaps of such compounds, so either may be the nearer.", "The real crystal may be a metal, without these band edges."]}, "run_times": {"this_property": ["r²SCAN single point with band energies, 7 runs (12 atoms, 168 k-points, spin-polarised): from 18 s (bands at 65 k-points) to 98 s (bands at 320 k-points) on 16 vCPUs, summing to 7.7 min.", "BoltzTraP2, band interpolation and Boltzmann transport (12 atoms, 8 bands, 673 irreducible k-points): 29 s on 4 vCPUs (Intel Xeon).", "Together these used 2.1 vCPU-hours."]}}